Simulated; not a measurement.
{"material": "amorphous Si₃₄Se₃₇Te₂₉", "nominal_atomic_percent": {"Se": 37.0, "Si": 34.0, "Te": 29.0}, "how_its_cells_were_made": "A learned potential (a NEP) cooled 6 melts of about 100 atoms (starting temperature 1200 K) at 0.7 K/ps, under 0.3 GPa, and another, PET-MAD, annealed them. VASP, in r²SCAN+rVV10 without spin, then relaxed each glass's atoms and volume at 0 K. The melts were cooled under a load, which was chosen to bring six trial glasses near their measured densities. So fast a quench leaves more disorder than a real glass has, and the composition may really crystallise or unmix.", "cell": "Number 3 of 6. One cell's values scatter about the glass's.", "atoms_in_the_cell": {"Se": 37, "Si": 34, "Te": 29}, "structure": {"method": "A learned potential's quench, last relaxed in r²SCAN+rVV10 by our DFT code.", "cubic_cell_side_angstrom": 14.819, "positions_angstrom": {"Se": [[14.33, 6.11, 10.86], [10.71, 9.35, 14.28], [1.91, 6.93, 2.04], [9.86, 4.51, 1.33], [2.47, 14.49, 3.61], [10.96, 4.65, 9.14], [4.57, 3.21, 8.1], [7.48, 3.72, 10.25], [2.39, 13.41, 10.17], [13.79, 13.19, 2.76], [13.86, 14.67, 10.6], [8.36, 0.71, 12.36], [5.18, 11.58, 8.36], [11.34, 0.81, 7.85], [5.18, 11.95, 12.22], [1.82, 8.64, 5.52], [2.32, 2.1, 11.79], [12.95, 10.34, 5.03], [7.75, 1.51, 7.03], [10.9, 1.07, 2.65], [4.11, 14.74, 6.89], [3.83, 14.46, 13.68], [12.07, 11.64, 8.86], [1.3, 7.58, 13.08], [7.8, 11.43, 14.7], [10.88, 13.41, 5.44], [13.1, 6.92, 14.25], [5.39, 0.32, 10.19], [0.48, 4.18, 13.94], [13.86, 3.56, 2.33], [2.07, 5.97, 8.28], [14.27, 5.87, 5.54], [7.0, 3.26, 13.88], [3.24, 5.1, 5.11], [9.91, 5.59, 12.95], [0.66, 0.7, 0.24], [10.43, 11.71, 2.45]], "Si": [[6.88, 3.38, 8.05], [8.87, 13.43, 11.55], [12.71, 12.69, 10.79], [13.22, 5.08, 9.12], [5.35, 10.58, 10.44], [7.45, 11.77, 12.46], [9.19, 0.74, 8.64], [14.13, 2.58, 0.27], [11.0, 9.11, 5.09], [3.53, 7.78, 12.58], [8.98, 2.02, 10.59], [3.27, 13.22, 5.39], [5.08, 4.51, 14.15], [11.62, 4.0, 12.71], [7.63, 4.16, 1.08], [4.27, 13.64, 8.88], [9.22, 12.23, 4.36], [12.99, 9.82, 9.95], [8.51, 9.23, 14.76], [12.57, 2.22, 3.72], [4.0, 5.26, 7.28], [12.58, 1.51, 9.64], [11.25, 7.49, 13.08], [12.1, 12.17, 3.95], [2.53, 1.5, 13.99], [11.11, 2.99, 10.71], [0.38, 13.97, 4.43], [1.82, 8.47, 0.31], [13.6, 5.2, 12.82], [3.49, 0.16, 11.46], [1.63, 6.43, 6.05], [2.88, 8.49, 3.45], [9.74, 3.01, 3.08], [13.38, 6.8, 7.45]], "Te": [[6.13, 6.29, 0.9], [8.78, 10.17, 5.76], [14.67, 8.8, 8.35], [11.96, 1.88, 14.01], [14.33, 10.98, 11.74], [11.0, 7.52, 7.06], [7.52, 5.27, 6.52], [8.57, 13.16, 9.08], [7.24, 2.68, 3.1], [14.02, 1.1, 5.48], [5.79, 6.92, 7.88], [11.11, 3.82, 5.03], [5.17, 11.61, 4.53], [10.85, 7.69, 3.0], [7.8, 9.78, 10.84], [14.49, 2.93, 8.78], [7.18, 13.63, 3.98], [5.27, 8.27, 3.92], [2.57, 10.85, 2.5], [3.53, 8.89, 10.27], [11.19, 8.15, 10.63], [1.05, 12.33, 6.23], [4.44, 5.49, 11.92], [3.46, 3.22, 0.78], [8.27, 8.47, 2.39], [7.18, 7.75, 13.2], [4.17, 9.19, 14.58], [0.29, 10.31, 1.0], [10.99, 12.66, 12.62]]}}, "density": {"method": "The volume that VASP's r²SCAN+rVV10 gave after the learned potential's quench.", "known_error": "It was about 4% under the measured density in 32 chalcogenide glasses and films.", "g_per_cm3": 3.87}, "thermal_conductivity": {"method": "Calculated by the harmonic theory of Allen and Feldman, in r²SCAN+rVV10 without spin, by our plane-wave PAW DFT code. That relaxed the cell's atoms again at its volume, to 0.003 eV/Å, and found its force constants by perturbation theory, at 300 eV and Γ. They were interpolated to 4×4×4 wavevectors, with the long-ranged forces of the Born charges. A mode's diffusivity sums its couplings to the others by the heat flux, and we gave that sum's delta function a Gaussian's standard deviation of 0.44 meV, which is four spacings of the lower half of the modes. The modes have Bose–Einstein statistics, and the structure is frozen at every temperature. Anharmonicity, the long free paths of sound waves, any electrons' heat and a film's interfaces are left out.", "known_error": "It usually reads low, and it failed its check on changes. For about 35 chalcogenide glasses and films at room temperature, it gave a median of about 0.75 of the measured value, and 0.6 to 1.15 for eight in ten. Most bulk selenides read about 0.7, as did Ge₂Sb₂Te₅, the best-measured film, while one laboratory's films and two Te-rich glasses mostly read high. It followed the changes among bulk Ge–Ga–Se glasses, but among like tellurides it did worse than assuming none. Other temperatures are unchecked, and many such glasses soften or crystallise below 600 K.", "at_300_k_w_per_m_k": 0.155, "along_x_y_and_z_at_300_k_w_per_m_k": [0.163, 0.171, 0.131], "by_temperature_w_per_m_k": {"100 K": 0.13, "150 K": 0.141, "200 K": 0.148, "250 K": 0.152, "300 K": 0.155, "400 K": 0.158, "500 K": 0.159, "600 K": 0.16}}, "dielectric_response": {"method": "Perturbation theory in r²SCAN+rVV10 by our DFT code, on one shifted k-point, with the ions' part from the harmonic modes at Γ. One soft mode can dominate that part in a cell.", "known_error": "These weren't checked against measurements, and defect levels in a quenched cell's gap can inflate them. In 99 chalcogenide cells the electronic constant was a median 6% above that of a method in VASP, and the static one 9%.", "electronic_dielectric_constant": 6.56, "static_dielectric_constant": 10.4, "mean_born_charges_e": {"Se": -1.3, "Si": 1.99, "Te": -0.68}}, "run_times": ["r²SCAN+rVV10 relaxation, perturbation theory with a field and Allen–Feldman sums in our DFT code (100 atoms): 1,157 s on 16 vCPUs (AMD EPYC)."]}